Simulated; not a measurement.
{"formula": "RbInI4", "space_group": "R3c", "property": "relaxed structure and formation energy", "method": {"name": "r²SCAN+rVV10", "program": "our DFT code"}, "notes": ["The values with spin–orbit coupling rest on a further run, with no atom moved. All the others leave it out. In our tests on six compounds, our DFT code and VASP differed by 0.01 eV per atom on average in the coupling's effect on the formation energy.", "The hull is built from a list of measured and predicted phases of these elements, in the same method. Most of those were relaxed by a learned potential and then loosely by DFT, which in a few left the potential's cell as it was.", "A label such as I1 counts that element's sites, in the structure's order.", "The formation energy is relative to bcc Rb, fcc In and solid I₂.", "The gap of a halide in r²SCAN+rVV10 is typically 25 to 35% too narrow, by our tests.", "With spin–orbit coupling a gap in r²SCAN+rVV10 is usually too narrow, so it needn't be nearer the real one than the gap without."], "caution": "Some of these results are doubtful; see the notes after them.", "values": {"formation_energy_eV_per_atom": -1.017, "energy_above_hull_meV_per_atom": 0, "cohesive_energy_eV_per_atom": 2.57, "band_gap_eV": 2.9, "gap_is_direct": true, "least_direct_gap_eV": 2.9, "density_g_per_cm3": 4.31, "volume_Å3_per_atom": 45.5, "magnetic_order": "none", "formation_energy_with_spin_orbit_eV_per_atom": -1.006, "band_gap_with_spin_orbit_eV": 2.64, "least_direct_gap_with_spin_orbit_eV": 2.64, "dimensions_of_bonding": 3, "is_polar": true, "nearest_neighbours_Å": {"In–I": 2.72, "Rb–I": 3.63}, "neighbours": {"Rb": "8 I at 3.63 to 4.10 Å [1 more I at 4.77 Å]", "In": "4 I (1 at 2.72, 1 at 2.74 and 2 at 2.75 Å) [InI₄ tetrahedron, angles 103 to 113°]", "I1": "1 In at 2.72 Å and 1 Rb at 3.66 Å", "I2": "1 In at 2.75 Å and 3 Rb (1 at 3.86, 1 at 3.90 and 1 at 4.10 Å)", "I3": "1 In at 2.75 Å and 2 Rb at 3.63 and 3.71 Å", "I4": "1 In at 2.74 Å and 2 Rb at 3.69 and 3.76 Å"}, "lowest_mixture_of_other_formulas": [{"formula": "InI3", "space_group": "C2/m", "share_of_atoms": 0.667, "formation_energy_eV_per_atom": -0.614, "structure_is_by_analogy": true}, {"formula": "RbI", "space_group": "Fm-3m", "share_of_atoms": 0.333, "formation_energy_eV_per_atom": -1.71, "structure_is_from": "the Materials Project"}], "energy_above_that_mixture_meV_per_atom": -38}, "measured": ["Measured at an unlisted temperature: a = 24.526 Å and c = 9.786 Å (Burnus and Meyer, Zeitschrift für anorganische und allgemeine Chemie 602, 31, 1991; COD 1535711). The relaxed volume is 3.6% smaller. In the measured cell, the relaxed fractional coordinates put every atom within 0.22 Å of its measured place.", "Measured: volume 47.20 Å³/atom (diffraction)."], "structure": {"cell": {"a": 24.139, "c": 9.738}, "sites": [["Rb", "18b", 0.0084, 0.2145, 0], ["In", "18b", 0.0136, 0.1996, 0.5226], ["I", "18b", 0.0392, 0.115, 0.3934], ["I", "18b", 0.0448, 0.4928, 0.3423], ["I", "18b", 0.0607, 0.3876, 1.001], ["I", "18b", 0.1997, 0.4444, 0.3611]], "relaxed_in": "r²SCAN+rVV10", "before_relaxation": {"source": "a measured one from the Crystallography Open Database", "space_group": "R3c", "cell": {"a": 24.526, "c": 9.786}, "sites": [["Rb", "18b", 0.0078, 0.2065, 0], ["In", "18b", 0.0101, 0.2017, 0.5122], ["I", "18b", 0.031, 0.116, 0.3863], ["I", "18b", 0.0487, 0.493, 0.3293], ["I", "18b", 0.0634, 0.3855, 0.9909], ["I", "18b", 0.1927, 0.4376, 0.3524]]}}, "notes_on_the_results": {"notes": ["DFT reaches this structure both by itself and after a learned potential has taken the relaxation's first steps. No distortion of lower symmetry was looked for, except any that an order of spins or orbitals brings, so the crystal may be unstable against one.", "Learned potentials relaxed some other structures of this formula and put them higher, and DFT didn't calculate them, so one may still be lower. The nearest is in space group P2_1/c, and is estimated to lie about 10 meV per atom higher.", "The relaxed crystal is itself among the listed phases, one from the Materials Project, and the Materials Project or the COD lists a sample in its space group.", "No moments survive from a start with parallel spins.", "The band gap is direct, at Γ.", "Its band edges weren't searched for again with spin–orbit coupling, so its gap with that may be too wide."], "on_the_method": {"known_error": "On compounds with a large volume per atom in our tests, it missed measured formation enthalpies by 0.06 eV per atom and volumes by 1.7% on average. Its competing phases and elements may have used any of our builds. Put on one zero, their energies agreed within 0.13 meV per atom in nine of ten, but about one magnetic run in fifty ended in another state."}}, "run_times": {"relaxation_and_ground_state": ["The learned potential PET-MAD, first guess at the structure, which DFT may not use (36 atoms): 17 s on 4 vCPUs (AMD EPYC).", "Our DFT code, r²SCAN+rVV10 single point, 2 runs (36 atoms, 7 k-points, spin-polarised): 53 to 61 s each on 16 vCPUs (Intel Xeon).", "Our DFT code, r²SCAN+rVV10 single point (36 atoms, 4 k-points): 32 s on 4 vCPUs (AMD EPYC).", "Our DFT code, r²SCAN+rVV10 relaxation, 3 runs (36 atoms): from 23 s (4 k-points, 7 steps) to 48 s (32 k-points, 2 steps) on 16 vCPUs, summing to 1.8 min.", "Our DFT code, r²SCAN+rVV10 single point with band energies, 2 runs (36 atoms, 7 k-points): 16 s (bands at 3 k-points) and 3.5 min (bands at 29 k-points) on 16 vCPUs.", "Our DFT code, r²SCAN+rVV10+SOC single point with band energies (36 atoms, 4 k-points, bands at 10 k-points): 1.9 min on 16 vCPUs (AMD EPYC).", "Together these used 2.5 vCPU-hours."]}}